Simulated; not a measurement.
{"formula": "V4Zn2CN", "space_group": "P-3m1", "property": "magnetic ground state among collinear orders", "method": {"name": "r²SCAN", "program": "dft", "known_error": "On metals of V to Ni other than oxides and halides in our tests, it told rightly whether a magnet has a net moment or is an antiferromagnet in 82 of 96, made strong magnets' net moments 14% too large on average, and gave moments to 13 of 22 that have no magnetic order. Its competing phases and elements may have used any of our builds. Put on one zero, their energies agreed within 0.13 meV per atom in nine of ten, but about one magnetic run in fifty ended in another state."}, "notes": ["The moments are spins alone, and a site's is that within a sphere whose radius is about 0.4 of its atom's shortest bond.", "A label such as V1 counts that element's sites, in the structure's order.", "Plain r²SCAN's moments in the antiferromagnetic metals that we tested were about right where the measured ones are large, but 1 to 2 μB too high where those are about 2 μB or less. Plain r²SCAN also gives moments, small or large, to many metals that have no magnetic order."], "caution": "Some of these results are doubtful; see the notes after them.", "structure": {"cell": {"a": 2.887, "c": 12.966}, "sites": [["V", "2d", "1/3", "2/3", 0.0847], ["V", "2d", "1/3", "2/3", 0.4169], ["Zn", "2d", "1/3", "2/3", 0.7487], ["C", "1a", 0, 0, 0], ["N", "1b", 0, 0, 0.5]], "relaxed_in": "r²SCAN", "starting_structure": "a calculated one from the Open Quantum Materials Database"}, "values": {"magnetic_order": "antiferromagnetic", "kind_of_order_is_decided_in_this_method": true, "net_moment_μB_per_formula_unit": 0.0, "site_moments_μB": {"V1": [0.2, -0.2], "V2": [0.5, -0.5]}, "list_of_orders": [{"order": "the ground state's order (spins opposed in 1/3 of the V2–V2 pairs at 2.70 Å, 1/3 of the V1–V1 pairs at 2.75 Å and all of the V2–V2 pairs at 3.95 Å)", "energy_meV_per_magnetic_atom": -7.7}, {"order": "spins opposed in 1/3 of the V2–V2 pairs at 2.70 Å and all at 3.95 Å (0.4 μB on only half of the V)", "energy_meV_per_magnetic_atom": -4.9}, {"order": "no moments", "energy_meV_per_magnetic_atom": 0}]}, "ground_state": {"method": "r²SCAN", "program": "dft", "energy_above_hull_meV_per_atom": 55}, "notes_on_the_results": {"notes": ["By their coarse meshes of k-points, the list's energies can be several meV off.", "Spins are opposed in 1/3 of the V2–V2 pairs at 2.72 Å and in 2/3 at 2.89 Å. The spins form alternating (012) layers, 2.3 Å apart. The pairs that N bridges at over 140° are V–N–V at 3.97 Å (180°), all opposed. DFT often gives a metal weak moments that the real one lacks, so this one's may not be real.", "This is the lowest state found from 20 collinear starts. The list's distances and energies, per magnetic atom, are from rougher runs with fewer k-points, on the structure relaxed from parallel spins. With the two compared states relaxed and with the full k-points, this state lies 7.5 meV per magnetic atom below the state without moments. The atoms that count as magnetic here are half of the V."]}}